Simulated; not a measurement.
{"formula": "LiAcMgPt2", "space_group": "I-4m2", "property": "relaxed structure and formation energy", "method": {"name": "r²SCAN", "program": "our DFT code", "known_error": "On alloys and other crystals with few anions or none in our tests, it missed measured formation enthalpies by 0.05 eV per atom and volumes by 1.5% on average."}, "notes": ["A learned potential took the relaxation's first steps, and DFT finished it. No distortion of lower symmetry was looked for, except any that an order of spins or orbitals brings, so the crystal may be unstable against one.", "The values with spin–orbit coupling rest on a further run, with no atom moved. All the others leave it out. In our tests on six compounds, our DFT code and VASP differed by 0.01 eV per atom on average in the coupling's effect on the formation energy.", "The hull is built from a list of measured and predicted phases of these elements, in the same method. Most of those were relaxed by a learned potential and then loosely by DFT, which in a few left the potential's cell as it was.", "In our tests the cohesive energies of 22 transition metals missed by 0.4 eV per atom on average, and a compound carries its elements' errors in proportion.", "The states at the Fermi level are averaged over about 0.1 eV.", "The formation energy is relative to bcc Li, fcc Ac, hcp Mg and fcc Pt.", "Our list of phases has no other structure of this formula, so none was compared.", "Actinium has no stable isotope, so this crystal is radioactive."], "structure": {"cell": {"a": 4.112, "c": 12.492}, "sites": [["Li", "2a", 0, 0, 0], ["Ac", "2c", 0, 0.5, 0.25], ["Mg", "2b", 0, 0, 0.5], ["Pt", "4f", 0, 0.5, 0.6393]], "relaxed_in": "r²SCAN", "before_relaxation": {"source": "a calculated one from the Alexandria database", "space_group": "I-4m2", "cell": {"a": 4.125, "c": 12.567}, "sites": [["Li", "2a", 0, 0, 0], ["Ac", "2c", 0, 0.5, 0.25], ["Mg", "2b", 0, 0, 0.5], ["Pt", "4f", 0, 0.5, 0.6393]]}}, "values": {"formation_energy_eV_per_atom": -0.918, "energy_above_hull_meV_per_atom": 0, "cohesive_energy_eV_per_atom": 4.55, "band_gap_eV": 0.0, "states_at_fermi_level_per_eV_per_atom": 0.42, "unenhanced_sommerfeld_coefficient_mJ_per_K2_per_mol_of_atoms": 0.98, "density_g_per_cm3": 10.19, "volume_Å3_per_atom": 21.13, "magnetic_order": "none", "formation_energy_with_spin_orbit_eV_per_atom": -0.886, "band_gap_with_spin_orbit_eV": 0.0, "states_at_fermi_level_with_spin_orbit_per_eV_per_atom": 0.38, "dimensions_of_bonding": 3, "is_polar": false, "nearest_neighbours_Å": {"Li–Pt": 2.69, "Mg–Pt": 2.69, "Ac–Pt": 3.22}, "neighbours": {"Li": "4 Pt at 2.69 Å, 4 Mg at 2.91 Å and 4 Ac at 3.74 Å", "Ac": "8 Pt at 3.22 Å, 4 Li at 3.74 Å, 4 Mg at 3.74 Å and 4 Ac at 4.11 Å", "Mg": "4 Pt at 2.69 Å, 4 Li at 2.91 Å and 4 Ac at 3.74 Å", "Pt": "2 Li at 2.69 Å, 2 Mg at 2.69 Å, 1 Pt at 2.76 Å and 4 Ac at 3.22 Å"}, "lowest_mixture_of_other_formulas": [{"formula": "AcPt", "space_group": "Fm-3m", "share_of_atoms": 0.4, "formation_energy_eV_per_atom": -1.271, "structure_is_from": "OQMD"}, {"formula": "LiMg4Pt3", "space_group": "R-3m", "share_of_atoms": 0.267, "formation_energy_eV_per_atom": -0.787, "structure_is_by_analogy": true}, {"formula": "Li2Pt", "space_group": "P6/mmm", "share_of_atoms": 0.2, "formation_energy_eV_per_atom": -0.557, "structure_is_from": "the Materials Project"}, {"formula": "LiMg2Pt", "space_group": "Fm-3m", "share_of_atoms": 0.133, "formation_energy_eV_per_atom": -0.654, "structure_is_from": "the Materials Project"}], "energy_above_that_mixture_meV_per_atom": -1}, "notes_on_the_results": {"notes": ["No lower state came from starting with parallel spins."]}, "run_times": {"relaxation_and_ground_state": ["The learned potential PET-MAD, first guess at the structure, which DFT may not use (5 atoms): 17 s on 4 vCPUs (AMD EPYC).", "Our DFT code, r²SCAN single point, 5 runs (5 atoms): from 9 s (288 k-points, light settings) to 34 s (800 k-points) on 4 vCPUs (Intel Xeon), summing to 2.3 min.", "Our DFT code, r²SCAN relaxation (5 atoms, 400 k-points, 5 steps): 55 s on 4 vCPUs (Intel Xeon).", "Our DFT code, r²SCAN single point with band energies (5 atoms, 400 k-points, bands at 184 k-points): 55 s on 4 vCPUs (Intel Xeon).", "Our DFT code, r²SCAN single point with density of states (5 atoms, 243 k-points, 1,944-point k-mesh for the density of states): 30 s on 4 vCPUs (Intel Xeon).", "Our DFT code, r²SCAN+SOC single point with density of states (5 atoms, 243 k-points, 1,944-point k-mesh for the density of states): 46 s on 16 vCPUs (Intel Xeon).", "Together these used 32 vCPU-minutes."]}}